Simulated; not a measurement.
{"formula": "LaPt2Ge", "space_group": "Pnma", "property": "optical response and colour of a metal", "method": {"name": "r²SCAN", "program": "dft", "known_error": "In our tests on 21 metals, its reflectance near 633 nm missed the measured one by 4 percentage points in the median, but by 19 to 28 in copper, TiN and AuAl₂, and in an earlier test by 38 in VN."}, "notes": ["The spectrum is that of independent particles, without local fields or spin–orbit coupling. The free electrons' damping isn't calculated, but taken as 0.1 eV. The transitions between bands are smeared by 0.1 eV, and their lifetimes, which would smooth peaks and dips, are left out.", "A reflectance is a flat surface's at normal incidence, and the colour is that of its mirror reflection in daylight. They and ε are means over polarisations. The film is free-standing and has that mean ε, and the sunlight is AM1.5G. The sphere is far smaller than the wavelength, and a value for a range is a mean over photon energy.", "r²SCAN misplaces the f levels of La, so the transitions from or to them are unreliable.", "The lowest plasmon is taken as the first energy at which ε₁ rises through zero with an ε₂ under 2, or under 5 if that zero is sharp. The strongest peak of energy loss can lie far higher. Over 8 eV ε₁ often grazes zero, so the plasmon can be many eV wide, and another zero could have counted. Its energy hasn't been tested against measurement."], "caution": "The crystal's structure or ground state is in some doubt; see the notes after the results.", "values": {"unscreened_plasma_energy_of_free_electrons_eV": 2.2, "least_unscreened_plasma_energy_over_polarisations_eV": 1.88, "polarisation_of_plasmon_and_onset": "along b", "lowest_plasmon_eV": 12.97, "interband_onset_eV": null, "reflectance_percent": {"450 nm": 48, "550 nm": 55, "633 nm": 54, "650 nm": 54}, "permittivity_at_633_nm": {"ε1": 6.8, "ε2": 25}, "interband_ε2": {"0.5 eV": 38, "0.75 eV": 28, "1 eV": 28, "1.25 eV": 29, "1.5 eV": 24, "2 eV": 25, "3 eV": 15, "5 eV": 9.1}, "colour_CIELAB": {"L*": 78, "a*": -1, "b*": 5, "C*": 5}, "sunlight_absorbed_by_an_opaque_piece_percent": 47, "daylight_through_a_10_nm_film_percent": 20, "width_of_hyperbolic_range_eV": 0.0, "absorption_of_a_small_sphere_in_water_um2_per_um3": {"400 to 700 nm": 13, "700 to 1350 nm": 4.1}, "mean_interband_ε2_from_800_to_2500_nm": 29}, "structure": {"cell": {"a": 7.679, "b": 6.952, "c": 5.987}, "sites": [["La", "4c", 0.0259, 0.25, 0.1531], ["Pt", "8d", 0.1795, 0.0514, 0.5806], ["Ge", "4c", 0.3719, 0.25, 0.85]], "relaxed_in": "r²SCAN", "starting_structure": "a calculated one from the Alexandria database"}, "ground_state": {"method": "r²SCAN", "program": "dft", "energy_above_hull_meV_per_atom": 37, "magnetic_order": "none"}, "notes_on_the_results": {"notes": ["The free electrons' plasma energy is 2.20 eV (2.1 along a, 2.6 along b and 1.9 along c). The plasmon is given for light polarised along b, where the crystal conducts best. That polarisation's ε₁ first rises through zero at 0.55 eV, but with an ε₂ of 38 that is too damped to count as a plasmon. The lowest zero that is sharp, or has little loss, is the plasmon at 12.97 eV.", "For light polarised along b, the ε₂ of the transitions between bands is already over 1 at 0.3 eV, the lowest energy that is looked at, so no onset is given. A clear window, in which it stays under 1 just above the plasmon, is looked for only where the plasmon lies under 5 eV.", "The absorption of a small sphere of it in water has no strong, clear peak between 0.5 and 5 eV, but rises to 50 μm² per μm³ by 5 eV. The sphere's plasmon needs ε₁ near −3.5 and a small ε₂.", "From 2.99 eV to 4.99 eV, ε₁ is negative for one polarisation and positive for another, and that is the widest of several such stretches. But to count as hyperbolic it has to be larger in size than ε₂ in both, and no such range is 0.05 eV wide. Within that stretch it comes nearest at 3.24 eV, where ε is 0.38 + 14i along a, −2.2 + 14i along b and 1.9 + 12i along c.", "The remaining notes are on the crystal's structure and ground state.", "Another structure of this formula, one built by analogy with a form of LaRh₂Ge, in space group Cmcm, lies 25 meV per atom below the crystal."]}, "run_times": {"this_property": ["r²SCAN single point with independent-particle optics (16 atoms, 200 k-points, 100-point k-mesh for the optics, 304 bands, k·p interpolation between the k-points): 3.6 min on 16 vCPUs (Intel Xeon)."]}}